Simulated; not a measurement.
{"material": "amorphous Al₅₆Si₂₆Hf₁₈ oxynitride with 50% N", "nominal_atomic_percent": {"Al": 23.57, "Hf": 7.58, "N": 28.96, "O": 28.96, "Si": 10.94}, "how_its_cells_were_made": "The learned potential PET-MAD-S 1.6 cooled 6 melts of about 101 atoms (starting temperature 3700 to 4400 K) at 81 to 97 K/ps, with its pressure corrected to DFT's, to 45% of their starting temperature, and then to 300 K in a few ps. VASP, in r²SCAN+rVV10 without spin, then relaxed each glass's atoms and volume at 0 K. Springs kept the hot anions from pairing. So fast a quench leaves more disorder than a real glass has, and the composition may really crystallise or unmix.", "cell": "Number 5 of 6. One cell's values scatter about the glass's.", "atoms_in_the_cell": {"Al": 23, "Hf": 8, "N": 29, "O": 29, "Si": 11}, "structure": {"method": "A learned potential's quench, last relaxed in r²SCAN+rVV10 by our DFT code.", "cubic_cell_side_angstrom": 10.509, "positions_angstrom": {"Al": [[4.24, 9.1, 4.46], [9.32, 1.14, 6.53], [0.93, 6.16, 0.82], [3.35, 7.24, 9.47], [2.59, 0.5, 10.48], [7.9, 7.04, 7.33], [2.78, 2.93, 6.91], [9.61, 5.01, 9.34], [5.32, 1.81, 1.32], [3.19, 6.57, 6.24], [4.51, 5.2, 1.19], [9.49, 8.15, 2.43], [10.39, 3.59, 6.43], [5.61, 8.44, 7.05], [5.12, 4.64, 4.55], [1.0, 8.95, 10.4], [9.84, 0.6, 3.93], [3.43, 8.26, 1.28], [1.99, 1.08, 5.28], [5.83, 7.27, 9.94], [9.88, 8.75, 6.46], [1.98, 4.82, 8.49], [0.6, 3.08, 0.72]], "Hf": [[8.27, 5.81, 4.65], [7.5, 9.26, 4.37], [6.42, 7.11, 2.41], [5.32, 5.04, 8.06], [2.03, 4.36, 3.99], [8.19, 0.74, 1.36], [5.65, 10.26, 9.72], [8.02, 2.58, 9.57]], "N": [[1.48, 4.18, 6.86], [8.19, 7.5, 3.47], [9.28, 3.73, 8.01], [9.86, 6.97, 1.09], [2.06, 7.44, 0.21], [10.09, 0.62, 8.08], [7.73, 0.49, 9.61], [5.73, 2.88, 4.57], [7.42, 5.28, 6.51], [3.51, 3.61, 8.51], [0.65, 3.4, 2.59], [8.01, 2.38, 6.16], [1.91, 9.96, 9.18], [9.07, 9.94, 2.72], [4.58, 5.85, 9.91], [6.16, 7.08, 8.15], [8.7, 2.02, 3.53], [4.32, 1.24, 10.21], [7.24, 7.72, 0.5], [7.01, 2.62, 1.04], [2.99, 2.65, 5.01], [8.43, 4.59, 2.84], [9.67, 9.13, 10.18], [1.9, 9.95, 1.3], [6.57, 3.48, 8.41], [2.95, 8.54, 3.26], [2.01, 6.3, 4.94], [0.82, 4.74, 10.07], [4.49, 8.61, 10.23]], "O": [[1.01, 9.39, 6.61], [9.35, 7.13, 6.08], [6.26, 0.19, 1.31], [1.65, 5.98, 2.46], [9.21, 10.17, 5.43], [9.95, 4.32, 4.83], [6.99, 8.24, 5.97], [5.7, 8.74, 3.54], [6.27, 5.18, 1.51], [3.86, 4.63, 3.25], [4.26, 1.55, 2.68], [6.28, 5.85, 4.07], [2.2, 1.16, 7.08], [2.71, 6.48, 7.97], [0.19, 1.84, 5.59], [8.95, 6.63, 8.98], [4.17, 8.1, 5.97], [3.8, 0.29, 4.87], [0.6, 8.29, 3.28], [9.68, 2.04, 0.45], [5.53, 9.97, 7.81], [2.03, 2.24, 10.48], [6.69, 0.55, 4.5], [4.43, 6.89, 1.88], [1.15, 0.27, 3.9], [4.2, 3.51, 0.78], [4.4, 5.21, 6.14], [8.45, 4.46, 0.07], [8.66, 8.94, 7.78]], "Si": [[1.65, 9.6, 2.87], [9.62, 3.5, 3.34], [7.56, 4.2, 1.45], [4.36, 1.84, 4.25], [8.84, 7.59, 10.41], [1.88, 7.17, 3.57], [7.74, 3.77, 7.16], [1.2, 0.02, 7.82], [7.24, 2.06, 4.65], [9.02, 10.09, 8.94], [3.58, 2.78, 9.98]]}}, "density": {"method": "The volume that VASP's r²SCAN+rVV10 gave after the learned potential's quench.", "known_error": "It was 4% from the measured density (root mean square) in 45 oxide glasses and dense films.", "g_per_cm3": 4.62}, "thermal_conductivity": {"method": "Calculated by the harmonic theory of Allen and Feldman, in r²SCAN+rVV10 without spin, by our plane-wave PAW DFT code. That relaxed the cell's atoms again at its volume, to 0.003 eV/Å, and found its force constants by perturbation theory, at 500 eV and Γ. They were interpolated to 4×4×4 wavevectors, with the long-ranged forces of the Born charges. A mode's diffusivity sums its couplings to the others by the heat flux, and we gave that sum's delta function a Gaussian's standard deviation of 1.5 meV, which is four spacings of the lower half of the modes. The modes have Bose–Einstein statistics, and the structure is frozen at every temperature. Anharmonicity, the long free paths of sound waves, any electrons' heat and a film's interfaces are left out.", "known_error": "It usually reads low, and it failed its check on films. For about 55 bulk oxide glasses at room temperature, it gave a median 0.8 of the measured value, and 0.65 to 1.1 for eight in ten. About a quarter of those were measured as diffusivities, which we multiplied by our own heat capacities. For 19 oxide and nitride films the median was 0.8 too, but that range was 0.5 to 1.6, and it predicted the changes between one laboratory's films no better than assuming none. In–Zn and In–Ga–Zn oxides read 0.45 to 0.75, and no oxide of Hf or Zr could be checked. Other temperatures are nearly unchecked, and the cold values can be much lower still, as Si₃N₄'s was at 100 K.", "at_300_k_w_per_m_k": 0.969, "along_x_y_and_z_at_300_k_w_per_m_k": [0.936, 0.984, 0.986], "by_temperature_w_per_m_k": {"100 K": 0.362, "150 K": 0.574, "200 K": 0.743, "250 K": 0.872, "300 K": 0.969, "400 K": 1.1, "500 K": 1.17, "600 K": 1.22}}, "dielectric_response": {"method": "Perturbation theory in r²SCAN+rVV10 by our DFT code, on a shifted 2×2×2 mesh, with the ions' part from the harmonic modes at Γ. One soft mode can dominate that part in a cell.", "known_error": "These weren't themselves checked against measurements. In 356 oxide cells both constants were a median 2% above those of a method in VASP, whose static constant erred by about 25% against measured oxides. That one was 1.6 to 1.8 times too high for five of nine films with much La or Zr, and only 0.4 to 0.6 of the four highest measured constants, those of Nb₂O₅, SrTa₂O₆, LaLuO₃ and a bismuth borate.", "electronic_dielectric_constant": 3.91, "static_dielectric_constant": 11.3, "mean_born_charges_e": {"Al": 2.79, "Hf": 4.48, "N": -2.5, "O": -2.14, "Si": 3.13}}, "run_times": ["r²SCAN+rVV10 relaxation, perturbation theory with a field and Allen–Feldman sums in our DFT code (100 atoms): 440 s on 16 vCPUs (AMD EPYC)."]}